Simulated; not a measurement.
{"formula": "Na2As3", "space_group": "Fmmm", "property": "band gap", "method": {"name": "HSE06, without phonons or spin–orbit coupling", "program": "dft", "known_error": "In our tests HSE06 closed several narrow gaps, of up to 0.3 eV, and an optical one of 0.75 eV. A zero can also be false where the real crystal has a lower symmetry."}, "structure": {"cell": {"a": 7.905, "b": 9.002, "c": 13.808}, "sites": [["Na", "8f", 0.25, 0.25, 0.25], ["Na", "8h", 0, 0.2409, 0], ["As", "8i", 0, 0, 0.1737], ["As", "16n", 0.2358, 0, 0.4132]], "relaxed_in": "r²SCAN", "starting_structure": "a guess, made by putting other elements into another crystal's structure, and relaxing or resizing it with learned potentials"}, "values": {"band_gap_eV": 0.0}, "ground_state": {"method": "r²SCAN", "program": "dft", "energy_above_hull_meV_per_atom": 36, "band_gap_eV": 0.0, "magnetic_order": "none"}, "notes_on_the_results": {"notes": ["The valence and conduction bands overlap, by at least 0.20 eV."]}, "run_times": {"this_property": ["HSE06 single point with band energies (10 atoms, 75 k-points, bands at 4 k-points): 23 s on 16 vCPUs (Intel Xeon)."]}}